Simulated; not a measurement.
{"formula": "Gd3ZnO", "space_group": "Pm-3m", "property": "surface energy and work function", "of": {"face": "(1 1 1)", "terminations": ["Gd3Zn, with O at 1.36 Å beneath it as cut", "O, with Gd3Zn at 1.36 Å beneath it as cut"]}, "method": {"name": "r²SCAN on a slab", "program": "dft", "known_error": "In our r²SCAN tests on four faces of Fe and Ni, work functions were 0.25 to 1.0 eV too low, and Fe's mean surface energy matched measurement; other magnets' are untested."}, "notes": ["The slab was started in the crystal's magnetic order, and no other was tried at the face.", "The surface stress is rough: in our test on one face of a metal, it went from 0.8 to 1.9 N/m with the mesh and the thickness.", "The moments are sizes, for each element's outermost atoms, however deep those lie. Each is within a sphere whose radius is about 0.4 of its atom's shortest bond, so a change in that bond at the face changes the value by that alone.", "The slab's two sides differ, so its energy and stress are their means, and any pair of numbers is in the order of the terminations.", "The slab is bare and stoichiometric. A learned potential (PET-OMat, with Tb for Gd) chose its cut and starting positions, from which r²SCAN relaxed it, with its middle held. A reconstruction may have been missed, and no other thickness was tried.", "The remaining notes are on the crystal's structure and ground state.", "r²SCAN can choose the wrong magnetic order in a metal."], "caution": "The crystal's structure or ground state is in some doubt; see the notes after the results.", "values": {"mean_surface_energy_J_per_m2": 0.97, "work_function_eV": [3.51, 3.49], "mean_tensile_surface_stress_averaged_over_directions_N_per_m": 0.3, "outer_atoms_move_out_from_slab_middle_A": [{"Gd": {"least": -0.06, "greatest": 0.22}, "Zn": -0.31}, {"O": -0.35}], "moment_within_spheres_of_topmost_atoms_μB": [{"Gd": 7.16}, {"Gd": 6.94}], "their_moment_within_spheres_in_the_crystal_μB": [{"Gd": 7.03}, {"Gd": 7.03}]}, "structure": {"cell": {"a": 4.776}, "sites": [["Gd", "3c", 0, 0.5, 0.5], ["Zn", "1a", 0, 0, 0], ["O", "1b", 0.5, 0.5, 0.5]], "relaxed_in": "r²SCAN", "starting_structure": "a calculated one from the Alexandria database", "slab": {"atoms": 40, "thickness_A": 11.0, "surface_cell": {"a": 6.74, "b": 11.72, "gamma": 90.0}}}, "ground_state": {"method": "r²SCAN", "program": "dft", "energy_above_hull_meV_per_atom": 79, "magnetic_order": "antiferromagnetic"}, "notes_on_the_results": {"notes": ["The cut breaks 15.2 Gd–Gd (3.37 to 3.39 Å), 15.2 Gd–Zn (3.36 to 3.40 Å) and 7.6 Gd–O (2.38 to 2.41 Å) bonds per nm², for the two new faces together.", "Another cut of this face gives 1.0 J/m², as the mean of its two sides.", "The remaining notes are on the crystal's structure and ground state.", "In its magnetic order, a distortion strains the crystal by up to 0.4% and shifts atoms by up to 0.03 Å, which is averaged out in the structure that is given."]}, "run_times": {"this_property": ["The learned potential PET-OMat, first guess at the structure, which DFT may not use (10 atoms): 9 s on 4 vCPUs (AMD EPYC).", "The learned potential PET-OMat, screening and relaxations of candidate slabs, 3 runs (at most 96 atoms): from 59 s (1 face) to 4.9 min (7 faces) on 16 vCPUs, summing to 7.6 min.", "r²SCAN relaxation in a fixed cell, 3 runs (spin-polarised, cell with vacuum): from 5 s (20 atoms, 64 k-points, 4 steps) to 14 s (40 atoms, 24 k-points, 6 steps) on one H100 GPU, summing to 26 s.", "r²SCAN relaxation in a fixed cell, 2 runs (40 atoms, 24 k-points, spin-polarised, cell with vacuum): 6.2 min (5 steps) and 14 min (6 steps) on 16 vCPUs (Intel Xeon).", "r²SCAN single point, 6 runs (spin-polarised): from 18 s (10 atoms, 1,008 k-points) to 8.1 min (40 atoms, 54 k-points, cell with vacuum) on 16 vCPUs, summing to 23 min.", "r²SCAN single point (20 atoms, 144 k-points, spin-polarised, cell with vacuum): 8.2 min on 4 vCPUs (Intel Xeon Platinum 8488C).", "r²SCAN single point (10 atoms, 1,080 k-points, spin-polarised): 8 s on one H100 GPU.", "Together these used 14 vCPU-hours and 34 s of an H100.", "These runs were for 5 cuts of its faces together."]}}